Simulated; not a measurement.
{"formula": "TlMnInBr4", "space_group": "P2_1/m", "property": "band gap", "method": {"name": "HSE06, without phonons or spin–orbit coupling, but for the values that name the coupling", "program": "dft", "known_error": "In our tests on 44 magnetic insulators of 3d metals, HSE06 missed the measured gap, mostly an edge of absorption, by 0.7 eV on average, and was usually too wide."}, "notes": ["Whether the gap is direct is judged in the zone of the magnetic cell, which is twice as large as the crystal's primitive cell and folds its bands.", "Excitations within a partly filled d shell can absorb light far below this gap.", "That is with the moments along c, and is only an estimate, since a magnet's band edges may be other states in the two methods.", "The remaining notes are on the crystal's structure and ground state.", "r²SCAN+U+rVV10 can choose the wrong magnetic order, or give one to a crystal that really has none."], "caution": "The crystal's structure or ground state is in some doubt; see the notes after the results.", "structure": {"cell": {"a": 7.143, "b": 7.34, "c": 9.249, "beta": 109.08}, "sites": [["Tl", "2e", 0.2057, 0.25, 0.042], ["Mn", "2e", 0.7846, 0.25, 0.2097], ["In", "2e", 0.2691, 0.25, 0.5693], ["Br", "2e", 0.5652, 0.25, 0.3696], ["Br", "2e", 0.6074, 0.25, 0.9283], ["Br", "4f", -0.0271, 0.0085, 0.7199]], "relaxed_in": "r²SCAN+U+rVV10 (U = 1.7 eV on Mn)", "starting_structure": "a calculated one from the Alexandria database"}, "values": {"band_gap_eV": 3.6, "gap_type": "indirect", "least_direct_gap_eV": 3.71, "band_gap_with_spin_orbit_eV": 3.36, "sizes_of_the_largest_moments_within_atomic_spheres_μB": {"Mn": 4.39}}, "ground_state": {"method": "r²SCAN+U+rVV10", "program": "dft", "energy_above_hull_meV_per_atom": 64, "band_gap_eV": 3.11, "band_gap_with_spin_orbit_eV": 2.87, "magnetic_order": "antiferromagnetic"}, "notes_on_the_results": {"notes": ["The gap with spin–orbit coupling is HSE06's, less the 0.24 eV that the coupling takes from the gap in r²SCAN+U+rVV10 on this structure.", "The remaining notes are on the crystal's structure and ground state.", "The ground state's band edges weren't searched for again with spin–orbit coupling, so its gap with that may be too wide."]}, "run_times": {"this_property": ["HSE06 single point with band energies (28 atoms, 9 k-points, bands at 10 k-points, spin-polarised): 80 s on 32 vCPUs (Intel Xeon).", "PBEsol+U single point (28 atoms, 3 k-points, spin-polarised): 15 s on 4 vCPUs (Intel Xeon).", "HSE06 single point (28 atoms, 9 k-points, spin-polarised): 39 s on 32 vCPUs (Intel Xeon).", "Together these used 64 vCPU-minutes."]}}